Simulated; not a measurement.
{"property": "capture of carriers at a defect's level", "host": "Hf₀.₅Zr₀.₅O₂ in hafnia's polar orthorhombic form, with Hf and Zr in alternate (001) planes", "formula": "HfZrO4", "space_group": "Pc", "defect": "N on a site of O next to W on a site of Hf", "symbol": "N_O–W_Hf", "level": "(-1/-2)", "lies_on": "site 3 of O's 4 kinds (2 Hf and 2 Zr at a mean 2.19 Å in the crystal)", "series": ["Capture at the levels of N_O–W_Hf in Hf₀.₅Zr₀.₅O₂ in hafnia's polar orthorhombic form, with Hf and Zr in alternate (001) planes", "Capture at the (-1/-2) level of N_O in Hf₀.₅Zr₀.₅O₂ in hafnia's polar orthorhombic form, with Hf and Zr in alternate (001) planes, alone and with a neighbouring defect", "Capture at the (-1/-2) level of W_Hf in Hf₀.₅Zr₀.₅O₂ in hafnia's polar orthorhombic form, with Hf and Zr in alternate (001) planes, alone and with a neighbouring defect"], "method": "Every value is calculated by DFT, and not measured, in our plane-wave PAW DFT code. Each is under its method's name: the screened hybrid HSE06; DD-r²SCAN, which is r²SCAN with a share of 1/ε∞ = 0.205 of unscreened exact exchange; the middle-range hybrid HISS; or plain r²SCAN, whose gap is too narrow. The cell has 144 sites, on r²SCAN's lattice, with one mean-value k-point and smooth cutoffs centred on 510 eV (HSE06 and HISS) and 540 eV (DD-r²SCAN and r²SCAN). Each charge's start came from a search of many sites, shapes and spins in r²SCAN and HSE06, on an earlier build. HSE06 relaxed those starts. To find two states that a downhill path joins, one charge's structure is then given the other charge and relaxed. Each method relaxed both states at those spins, and followed each along the line through the minima, with closed shells kept unpolarised. Lower electronic states were searched for at both minima's structures, and not at the other points. The points take a looser SCF tolerance than the default, which moved a test's energy by under 0.2 meV. Where the carrier leaves its orbital on the defect, the difference of the two curves is extended as a straight line. Levels have Kumagai and Oba's correction (Phys. Rev. B 89, 195205), and count from that method's own band edges. The ions beyond the cell are added, as a second vibration that a point charge displaces, to the relaxation energies, Huang–Rhys factors, light, barriers and cross-sections. Cross-sections follow Alkauskas, Yan and Van de Walle (Phys. Rev. B 90, 075202), on each method's anharmonic curves. All take HSE06's electron–phonon coupling with the bands within 26 meV of the edge, uncorrected for the cell's charge, and a point charge's Sommerfeld factor at HSE06's harmonic mean mass. That analysis is by our own code. There is no spin–orbit coupling, dispersion term, vibrational entropy or narrowing of the gap by vibrations.", "lab_check": {"result": "This kind missed most of the marks that were set before it was compared with measurements. Only its levels passed. The figures are HSE06's, mostly for Si, Ge and GaN, and no gate oxide or silicon nitride was checked.", "levels": "Passed in HSE06 and DD-r²SCAN, and missed in the other two. 55 of 57 were found, and missed by 0.13 eV on average (10% of the gap), and by up to 0.67. DD-r²SCAN's missed by 0.13, HISS's by 0.18 and r²SCAN's by 0.28. Differences within a host missed by 0.14 eV, which is 90% of their mean size, though those over 0.2 eV had the right sign in 93% of pairs. The only three in oxides (Ga₂O₃ and ZnO) were all about 0.4 eV too shallow (34 to 71% of their depth). HSE06's gaps of GaN and AlN are 8% too narrow, and the other hybrids' 5 to 16% too wide. Oxides' gaps may be further off.", "relaxation_energies": "Missed. 20 were too large by 0.17 eV on average (53% of the measured mean), as an offset and not a factor, and the other hybrids' were larger still. In GaN about 0.07 eV of that comes from how the measured ones are defined. Changes within a host were good to 28%, and those over 0.1 eV had the right sign in 96% of pairs. Ten phonon energies were 37% too low, largely as they leave out the ions beyond the cell.", "light": "Missed. All 16 energies were too low, by 0.45 eV on average (17%; DD-r²SCAN's missed by 12% and HISS's by 11%) and by up to 1.3 in ZnO, though changes over 0.2 eV within a host all had the right sign. Ten widths in GaN were within 11% on average, but their order was unreliable.", "cross_sections": "Missed badly. 30 of 44 got a value. The 16 that release under three times their relaxation energy were off by a median factor of 10, and by up to 10⁵. The other 14 were off by a median factor of about 6,000, and by up to 10¹⁰ or more, nearly all too low, as were all 7 at attractive centres.", "barriers": "Missed. The cross-sections' own had a value for only 11, which missed by 0.02 eV on average, or as much as their size. Of the 16 classical barriers on the curves, 8 were under 0.1 eV, and the rest were 0.12 to 2.3 eV. So a high barrier or a small cross-section here doesn't show that the real capture is slow."}, "known_error": "A random sample, of 69 levels of 25 defects, was repeated in HSE06 in a cell about twice as large, at one k-point. In gaps over 2 eV the levels moved by 0.3% of the gap on average, the relaxation energies by 1.5% of their mean and the barriers by 5% of theirs. In narrower gaps those were 1.3%, 7% and 27%, the last mostly in a few cases. Cross-sections typically moved under twofold, but at worst by over 10⁵ (in Ge). By the later, fuller set of those repeats, about one in nine distances between the minima, and one in seven Huang–Rhys factors, moved by 10% or more. Searching 26 crossings in all coordinates changed their barriers by about 20% of their mean, and lowered 5 by over 0.1 eV. In a small cell, VASP's HSE06 repeated 172 sums of the two relaxation energies to 0.3% of their mean in the wider gaps, and to 0.5% in the narrower. In one more it ended in another electronic state, and was 55% higher. A barrier that rests on an extended curve is rough. Searching 61 defects again, with three times the random moves, found a lower state at 7 of their 183 stable charges (4%).", "definitions": "Q is the mass-weighted distance along the straight line from the higher charge's minimum (x = 0) to the lower's (x = 1). A charge's relaxation energy is its energy at the other's structure above its own minimum. Its phonon energy is from the cell's curvature along Q about that minimum, and its Huang–Rhys factor counts the phonons in its relaxation. A barrier on the curves is the least classical energy at which the two states meet, with the carrier at its band's edge. Tunnelling or a crossing off the line can make a real activation energy far lower, and a repulsive centre's field adds to it. Marcus's is (released − λ)²/4λ, for the mean relaxation energy λ, where the two are within twofold. A capture is inverted if it releases more than the final charge's relaxation energy. Light's energies are vertical ones, between the level and that band's edge. They're given where they lie in the gap and both charges keep the carrier on the defect, and don't show that it glows. A width is at half height, for a Gaussian. It takes one vibration along the line for all those in the cell, and so is narrower than they would give wherever soft and stiff ones both take part. A cross-section is for direct capture by many phonons alone, into one final structure, and is the coefficient over √(3kT/m), with the density-of-states mass. It leaves out capture through excited or hydrogen-like states, other vibrations, Auger capture and light, so a real one can be far larger. The carrier is taken to be in its band, though many oxides trap holes by themselves. A host's atom between the sites, with an empty site beside it, has sometimes just swung aside by about 1 Å, with its bonds whole. A small v is a vacancy.", "notes_with_values_in_HSE06_unless_they_name_another_method": ["In this host HSE06 traps a hole with no defect, about 0.35 eV from its band's edge. So a defect binds one only by as much as its level is deeper than that.", "Some of these results are doubtful; see the notes after them."], "band_gap_eV": {"HSE06": 5.62, "DD-r²SCAN": 6.33, "HISS": 6.49, "r²SCAN": 4.47}, "level_above_valence_band_eV": {"HSE06": 5.09, "DD-r²SCAN": 5.44, "HISS": 5.75, "r²SCAN": 4.35}, "distance_between_the_minima_u½Å": {"HSE06": 4.43, "DD-r²SCAN": 4.36, "HISS": 4.23, "r²SCAN": 4.39}, "longest_move_of_an_atom_Å": {"HSE06": 0.32, "DD-r²SCAN": 0.32, "HISS": 0.31, "r²SCAN": 0.32}, "part_of_each_relaxation_energy_from_ions_beyond_the_cell_eV": 0.29, "states": [{"charge": -1, "net_spin_μB": 2, "structure_in_HSE06": "One N lies on a 4-fold site of O, with 1 W at 2.05 Å, 2 Zr at 2.09 to 2.17 Å, 1 Hf at 2.19 Å and 5 O at 2.53 to 2.69 Å. One W lies on a 7-fold site of Hf, with 1 N at 2.05 Å and 6 O at 2.06 to 2.30 Å. Those two atoms are 2.05 Å apart.", "relaxation_energy_eV": {"HSE06": 1.23, "DD-r²SCAN": 1.28, "HISS": 1.32, "r²SCAN": 1.14}, "phonon_energy_meV": {"HSE06": 25, "DD-r²SCAN": 25, "HISS": 27, "r²SCAN": 24}, "Huang_Rhys_factor": {"HSE06": 42.0, "DD-r²SCAN": 43.0, "HISS": 43.0, "r²SCAN": 39.0}}, {"charge": -2, "net_spin_μB": 3, "structure_in_HSE06": "One N lies on a 4-fold site of O, with 2 Zr at 2.06 to 2.15 Å, 1 W at 2.14 Å, 1 Hf at 2.17 Å and 3 O at 2.60 to 2.63 Å. One W lies 0.32 Å from a 7-fold site of Hf, with 5 O at 2.08 to 2.19 Å and 1 N at 2.14 Å. Those two atoms are 2.14 Å apart.", "relaxation_is_a_rough_one_from_an_extended_curve_in": "HSE06, DD-r²SCAN, HISS and r²SCAN", "relaxation_energy_eV": {"HSE06": 1.14, "DD-r²SCAN": 1.26, "HISS": 1.4, "r²SCAN": 0.95}, "phonon_energy_meV": {"HSE06": 21, "DD-r²SCAN": 22, "HISS": 23, "r²SCAN": 19}, "Huang_Rhys_factor": {"HSE06": 44.0, "DD-r²SCAN": 48.0, "HISS": 51.0, "r²SCAN": 39.0}}], "electron_capture": {"reaction": "N_O–W_Hf(-1) + e⁻ → N_O–W_Hf(-2)", "centre": "repulsive", "energy_released_eV": {"HSE06": 0.53, "DD-r²SCAN": 0.89, "HISS": 0.75, "r²SCAN": 0.12}, "barrier_rests_on_an_extended_curve_in": "DD-r²SCAN, HISS and r²SCAN", "barrier_on_the_curves_eV": {"DD-r²SCAN": 0.03, "HISS": 0.09}, "Marcus's_barrier_eV": {"HSE06": 0.09, "DD-r²SCAN": 0.03, "HISS": 0.07, "r²SCAN": 0.21}, "absorbed_light_that_frees_the_carrier_eV": {"HSE06": 1.76, "DD-r²SCAN": 2.17, "HISS": 2.07, "r²SCAN": 1.26}, "direct_multiphonon_cross_section_at_300_K_cm²": {"HSE06": 7.8e-19, "DD-r²SCAN": 1.2e-17, "HISS": 1.3e-18, "r²SCAN": 9.5e-21}, "its_range_among_the_hybrids_in_decades": 1.2, "in_HSE06": {"coupling_eV_per_u½Å": 0.0073, "coupling_taken_at": "N_O–W_Hf(-2)", "Sommerfeld_factor_at_300_K": 0.015, "coefficient_at_300_K_cm³_per_s": 6.8e-12, "cross_section_cm²": {"150 K": 3.5e-20, "450 K": 3.1e-18}, "its_activation_energy_near_300_K_eV": 0.1}}, "hole_capture": {"reaction": "N_O–W_Hf(-2) + h⁺ → N_O–W_Hf(-1)", "centre": "attractive", "energy_released_eV": {"HSE06": 5.09, "DD-r²SCAN": 5.44, "HISS": 5.75, "r²SCAN": 4.35}, "barrier_rests_on_an_extended_curve_in": "HSE06, DD-r²SCAN, HISS and r²SCAN", "barrier_on_the_curves_eV": {"HSE06": "over 2.5", "DD-r²SCAN": "over 2.5", "HISS": "over 2.5", "r²SCAN": "over 2.5"}, "Marcus's_barrier_eV": {"HSE06": "over 2.5", "DD-r²SCAN": "over 2.5", "HISS": "over 2.5", "r²SCAN": "over 2.5"}, "emitted_light_eV": {"HSE06": 3.86, "DD-r²SCAN": 4.16, "HISS": 4.42, "r²SCAN": 3.21}, "its_width_at_0_K_eV": {"HSE06": 0.45, "DD-r²SCAN": 0.46, "HISS": 0.47, "r²SCAN": 0.44}, "doubts_on_the_cross_section": "In HSE06 the capture releases over three times its relaxation energy, where one vibration gives far too little, and other routes usually take over. An attractive centre often captures much faster through its hydrogen-like states.", "direct_multiphonon_cross_section_at_300_K_cm²": {"HSE06": "under 1e-24", "DD-r²SCAN": "under 1e-24", "HISS": "under 1e-24", "r²SCAN": "under 1e-24"}, "in_HSE06": {"coupling_eV_per_u½Å": 0.019, "coupling_taken_at": "N_O–W_Hf(-2)", "Sommerfeld_factor_at_300_K": 18.0}}, "agreement_between_methods": {"the_level_lies": {"in the gap's upper half": "HSE06, DD-r²SCAN, HISS and r²SCAN"}, "the_lower_barrier_on_the_curves_is": {"the electron's": "HSE06, DD-r²SCAN, HISS and r²SCAN"}, "the_electron's_capture_is": {"not inverted": "HSE06, DD-r²SCAN, HISS and r²SCAN"}, "the_hole's_capture_is": {"inverted": "HSE06, DD-r²SCAN, HISS and r²SCAN"}, "range_of_λ_among_the_hybrids_as_percent_of_its_mean": 14}, "atoms_in_HSE06": {"orbital_that_takes_the_carrier": "By Löwdin's projections at x = 0.5 and one k-point, which can make like atoms differ, it has 57% on W1 (mostly d), 5% on Zr4 (mostly d) and 5% on N1 (mostly p), and 3% on the half of the atoms that is furthest from the defect.", "bonds_and_near_distances_that_change_most_Å_from_-1_to_-2": ["O6–W1 2.303 → 2.855", "N1–W1 2.049 → 2.143", "Hf2–O6 2.110 → 2.018", "Zr5–O6 2.105 → 2.015", "O3–W1 2.104 → 2.190", "O1–W1 2.058 → 2.144"], "columns": "atom | place at x = 0, in Å from the defect's middle | move to x = 1, in Å | moments at x = 0 and 1, in μB | Bader charges likewise", "nearest_atoms": ["N1 | 0.50 -0.64 -0.62 | 0.02 -0.03 -0.03 | 0.06 0.07 | -1.66 -1.71", "W1 | -0.50 0.64 0.62 | 0.21 0.08 0.14 | 1.50 2.17 | 2.42 2.02", "O1 | -1.46 2.31 -0.11 | 0.04 0.02 0.01 | 0.05 0.06 | -1.34 -1.36", "O2 | -0.01 1.69 2.33 | -0.06 -0.02 0.32 | 0.03 0.07 | -1.33 -1.34", "Zr1 | -0.84 -1.63 -1.88 | -0.02 0.02 0.03 | 0.02 0.04 | 2.68 2.67", "O3 | -1.93 -0.28 1.85 | 0.02 -0.02 -0.04 | 0.04 0.04 | -1.35 -1.37", "O4 | 1.14 1.77 -0.16 | 0.07 0.03 -0.04 | 0.04 0.08 | -1.34 -1.35", "Zr2 | 1.70 0.65 -1.90 | -0.01 -0.03 -0.02 | 0.03 0.04 | 2.70 2.69", "O5 | 0.67 -0.69 1.91 | 0.03 -0.04 0.04 | 0.03 0.06 | -1.35 -1.36", "Hf1 | 2.05 -1.64 0.57 | 0.00 0.01 -0.01 | 0.02 0.03 | 2.73 2.72", "O6 | -2.15 -0.32 -0.66 | -0.20 -0.18 -0.14 | 0.02 0.03 | -1.35 -1.34", "O7 | 0.71 -0.68 -3.25 | -0.02 0.00 -0.03 | 0.00 0.00 | -1.39 -1.39", "O8 | 3.17 -0.29 -0.67 | 0.01 0.02 0.00 | 0.00 0.00 | -1.39 -1.39", "Zr3 | 1.74 0.69 3.14 | 0.00 0.01 0.03 | 0.02 0.08 | 2.73 2.69", "Hf2 | -3.18 -1.67 0.61 | -0.03 -0.01 0.00 | 0.01 0.01 | 2.78 2.77", "Zr4 | -0.88 3.36 3.14 | -0.03 0.03 0.04 | 0.01 0.05 | 2.74 2.71", "Zr5 | -3.50 0.68 -1.92 | -0.03 -0.02 -0.01 | 0.01 0.01 | 2.73 2.72"]}, "curves_in_HSE06": {"columns": "x | Q in u½Å | the cell's energy in eV above its own minimum, of N_O–W_Hf(-1) | of N_O–W_Hf(-2). Brackets mark a point that the curve leaves out, as one charge's electrons are changing their state there or before it, and a dash one that wasn't obtained.", "points": ["-0.99 | -4.39 | 2.669 | (3.314)", "-0.79 | -3.50 | 1.460 | (2.112)", "-0.57 | -2.53 | 0.651 | (1.313)", "-0.34 | -1.53 | 0.205 | (0.875)", "0.00 | 0.00 | 0.000 | (0.672)", "0.25 | 1.11 | 0.078 | 0.516", "0.50 | 2.22 | 0.281 | 0.250", "0.75 | 3.33 | 0.575 | 0.064", "1.00 | 4.43 | 0.943 | 0.000", "1.37 | 6.07 | 1.625 | 0.144", "1.75 | 7.77 | (2.554) | 0.599", "2.15 | 9.55 | – | 1.397", "2.58 | 11.43 | – | 2.597"]}, "host_crystal": {"primitive_cell_Å": ["0.0000 5.0511 0.0000", "-0.0077 0.0000 5.0781", "5.2654 0.0000 -0.0080"], "supercell_matrix": [[-2, 1, -1], [1, -2, -1], [-1, -2, 1]], "nearest_image_Å": 12.5, "means_over_directions_in_r²SCAN": {"optical_permittivity": 4.88, "static_permittivity": 23.6, "mean_longitudinal_optical_phonon_meV": 83}, "masses_of_one_band_and_valley_in_HSE06": {"electron": {"density_of_states": 1.8, "harmonic_mean": 1.8}, "hole": {"density_of_states": 2.5, "harmonic_mean": 1.7}}}, "notes_on_the_results": {"notes_with_values_in_HSE06_unless_they_name_another_method": ["N_O–W_Hf(-2) is never the lowest charge (a negative U), by at least 0.01 eV: -1 and -3 are equal at 5.08 eV from the valence band's edge.", "In the search for starts N_O–W_Hf(-2) had another spin within 0.1 eV, so its spin is undecided.", "In r²SCAN the search's lowest N_O–W_Hf(-2) had a net spin of 1 μB, but that method's values here are at HSE06's spin.", "In the search for starts this pair at -2 lay above its separated parts at every Fermi level, so there it isn't bound, and would last only while they can't move."]}, "run_times": ["HSE06 relaxation and search for lower electronic states in our DFT code, 3 runs (144 atoms): 35 to 67 s each on one H100.", "HSE06 in our DFT code: both charges' relaxations, the points of both curves, and the searches for lower electronic states (144 atoms): 284 s on one H100.", "HSE06 relaxation of the perfect supercell, and band edges in the primitive cell, in our DFT code (144 atoms): 24 s on one H200.", "HSE06 electron–phonon couplings with the band edges in our DFT code (144 atoms): 105 s on one H100.", "DD-r²SCAN in our DFT code: both charges' relaxations, the points of both curves, and the searches for lower electronic states (144 atoms): 393 s on one H100.", "DD-r²SCAN relaxation of the perfect supercell, and band edges in the primitive cell, in our DFT code (144 atoms): 24 s on one H200.", "HISS in our DFT code: both charges' relaxations, the points of both curves, and the searches for lower electronic states (144 atoms): 379 s on one H100.", "HISS relaxation of the perfect supercell, and band edges in the primitive cell, in our DFT code (144 atoms): 34 s on one H200.", "r²SCAN in our DFT code: both charges' relaxations, the points of both curves, and the searches for lower electronic states (144 atoms): 1,823 s on 32 vCPUs (AMD EPYC 9755).", "r²SCAN relaxation of the perfect supercell, and band edges in the primitive cell, in our DFT code (144 atoms): 17 s on 32 vCPUs (AMD EPYC)."]}